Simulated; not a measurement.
{"formula": "AgScO2", "space_group": "R-3m", "property": "point defect", "of": {"defect": "Sc on Ag's site"}, "method": {"name": "HSE06 supercell at one k-point, with the atoms held where r²SCAN left them after a search in PBEsol, and corrected for its size", "program": "VASP 6.6.1, with our DFT code for the band gap and the permittivities, and pydefect 0.10.1 for the correction", "known_error": "This sort of defect wasn't checked systematically, but donors' levels deeper than 0.1 eV were 0.3 eV from measured ones on average, and anion vacancies' 0.5 eV."}, "notes": ["Charges from +2 to −4 were calculated, in a supercell of 64 atoms whose images lie 9.7 Å apart. There, at one mean-value k-point, away from Γ, VASP relaxed 22 defect structures with PBEsol, and then, with r²SCAN, the best at each charge that the defect held. A relaxation stops, often at its first step in the second functional, once it is predicted to gain under 4 meV more in the first or 8 meV in the second, and that gain is counted. One that runs out of steps may have up to 50 meV left. The size correction (after Kumagai and Oba) uses a static permittivity of 8.4 to 14.1 by axis.", "VASP then ran HSE06 on four of the defect's structures and on the perfect cell, with the atoms held. Those are the states that were stable in r²SCAN or might become so, with any other spin that lay lowest in PBEsol but that neither of the two could hold, and the hybrid hasn't tested any other charge. The valence-band top is the perfect cell's highest level, moved by r²SCAN's step from its k-point to the true top, and the gap of 3.5 eV is HSE06's by our DFT code.", "Where Sc has a partly filled d or f shell, its levels are less sure, since its structures and spins come from semilocal functionals, and a hybrid too can misplace such a shell.", "Only the nearest neighbours are listed, so longer bonds may be left out.", "The remaining notes are on the crystal's structure and ground state.", "r²SCAN puts Cu's and Ag's filled d levels too high, so such a compound's gap is typically 0.8 to 1.5 eV too narrow, and can close."], "caution": "Some of these results are doubtful; see the notes after them.", "structure": {"cell": {"a": 3.204, "c": 18.604}, "sites": [["Ag", "3a", 0, 0, 0], ["Sc", "3b", 0, 0, 0.5], ["O", "6c", 0, 0, 0.1116]], "relaxed_in": "r²SCAN", "starting_structure": "a calculated one from the Materials Project"}, "values": {"host_band_gap_eV": 3.51, "stable_charges": [2, 1, 0], "transition_levels": [{"charges": "+2/+1", "above_valence_band_eV": 1.86, "below_conduction_band_eV": 1.65}, {"charges": "+1/0", "above_valence_band_eV": 2.45, "below_conduction_band_eV": 1.06}]}, "ground_state": {"method": "r²SCAN", "program": "our DFT code", "energy_above_hull_meV_per_atom": 0, "magnetic_order": "none"}, "notes_on_the_results": {"notes": ["As the Fermi level rises through the gap, the defect's charge goes from +2 to +1, then 0. (+2/+1) lies 1.86 eV above the valence-band top and 1.65 eV below the conduction-band bottom. (+1/0) lies 2.45 eV above the valence-band top and 1.06 eV below the conduction-band bottom. No negative state was found to be stable in the gap (though the crossing (0/−1) lies only 0.06 eV inside the conduction band).", "Counting from the valence-band top, the study from r²SCAN's energies, in the same gap, has (+2/+1) at 2.00 eV; (+1/0) at 2.49 eV; (0/−1) at 3.38 eV.", "At a charge of +2, it has 2 O at 1.95 Å, where Ag had 2 O at 2.08 Å, and lies 0.6 Å off the site. At a charge of +1, with one unpaired electron and 43% of the atoms' spin on one Sc, it has 2 O at 1.98 Å, where Ag had 2 O at 2.08 Å. At a charge of 0, it has 2 O at 2.00 Å, where Ag had 2 O at 2.08 Å.", "HSE06 often makes so wide a gap too narrow, by a few tenths of an eV or, in the widest, by over 2 eV, so levels may lie further from one edge or both than is given, and one just inside the true gap may be missed."]}, "run_times": {"this_property": ["Our DFT code, r²SCAN single point (4 atoms, 196 k-points): 5 s on 4 vCPUs (AMD EPYC).", "Our DFT code, HSE06 single point with band energies, 2 runs (4 atoms, 196 k-points): 13 s (bands at 1 k-point) and 21 s (bands at 2 k-points) on 16 vCPUs (AMD EPYC).", "Our DFT code, r²SCAN single point with band energies (4 atoms, 432 k-points, bands at 4 k-points): 6 s on 4 vCPUs (AMD EPYC).", "Our DFT code, r²SCAN DFPT Γ-point phonons, permittivity and Born charges with their ground state (4 atoms, 196 k-points, further k-points of its own for the field's response): 20 s on 4 vCPUs (AMD EPYC).", "pydefect, finite-size charge corrections, 29 runs: 2 to 4 s each on 4 vCPUs (AMD EPYC), summing to 83 s.", "Its runs, timed or not, include those on the perfect crystal, and the semilocal search for the defect's structures."]}}